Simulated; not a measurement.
{"material": "amorphous Si₆₇Al₂₃Zr₁₀ oxynitride with 25% N", "family": "silicate glasses and oxynitrides", "design": {"base": "Si", "second": "Zr", "second_percent": 10, "third": "Al", "third_percent": 23, "fourth": null, "fourth_percent": 0, "nitrogen": 25}, "nominal_atomic_percent": {"Al": 8.6, "N": 15.66, "O": 46.97, "Si": 25.04, "Zr": 3.74}, "method": "One cell of this glass, which learned potentials quenched from the melt and DFT then relaxed. One cell's values scatter about the glass's. Springs kept the hot anions from pairing. So fast a quench leaves more disorder than a real glass has, and the composition may really crystallise or unmix. VASP then calculated the cells in r²SCAN+rVV10 at one k-point, without spin. A cell counts as relaxed if no force is over 0.15 eV/Å. A learned potential proposes how the ions follow a strain or a field, and directions in which it slides are pinned. That can leave one cell's modulus a fifth too high. The moduli are Voigt's averages, an upper bound. Neighbours are counted within 1.32 times the cation's usual distance to its three nearest anions, and their means are over the cations. The mean bond length averages each kind of bond's median. The formation energy is from the elements' crystals and molecules, whose runs had their own cutoff and k-meshes, with no correction. The electrons' responses are plain r²SCAN's. The spectrum is of independent electrons on a finer mesh, with the empty bands raised by HSE06's shift. Tauc's line is fitted where α is 30,000 to 200,000 per cm, and no gap is given where it ends well below the cells' lowest transitions. The index is at 633 nm, from ε∞ in a finite field, with that spectrum's dispersion.", "check_against_measurements": {"summary": "Against measurements on dense films and bulk glasses of oxides and oxynitrides, this method's mean error, and its root-mean-square error in a change, were: density 1% low and 5% (45 cases); Young's modulus 18% low and 21% (29 cases); index 1% high and 3% (34 cases); dielectric constant κ 3% low and 37% (76 cases); Tauc gap 13% low and 23% (31 cases, and 1 with no value). Over amorphous materials of all sorts, they were 1% high and 2% for 50 bond lengths, and 1% high and 13% for 53 coordination numbers. No formation energy or thermal conductivity was compared.", "properties": {"density": {"bar": "met", "least_change_taken_as_resolved": "12%"}, "Young's modulus": {"bar": "missed, with an error in a change of 21% (23% among films), against a bar of 11% and 64% for predicting no change", "least_change_taken_as_resolved": "26%"}, "refractive index": {"bar": "missed, with an error in a change of 4.1% among films, against a bar of 3.5% and 19% for predicting no change", "least_change_taken_as_resolved": "7%"}, "dielectric constant κ": {"bar": "missed, with an error in a change of 37% (45% among films), against a bar of 15% and 90% for predicting no change", "least_change_taken_as_resolved": "57%"}, "Tauc gap": {"bar": "missed, with an error in a change of 23%, against a bar of 9% and 39% for predicting no change", "least_change_taken_as_resolved": "26%"}, "mean bond length": {"bar": "missed, with an error in a change of 2.7% among films, against a bar of 2% and 22% for predicting no change", "least_change_taken_as_resolved": "4%"}, "mean coordination number": {"bar": "missed, with an error in a change of 13% (15% among films), against a bar of 10% and 69% for predicting no change", "least_change_taken_as_resolved": "17%"}}}, "atoms_in_the_cell": {"Al": 9, "N": 15, "O": 47, "Si": 25, "Zr": 3}, "density_g_per_cm3": 2.935, "youngs_modulus_gpa": 123.839, "mean_coordination": 4.243, "mean_bond_length_angstrom": 1.76, "formation_energy_ev_per_atom": -2.521, "static_dielectric_constant": 7.388, "refractive_index": 1.732, "tauc_gap_ev": 3.348, "bulk_modulus_gpa": 82.105, "shear_modulus_gpa": 49.59, "electronic_dielectric_constant": 2.929, "hse06_gap_between_levels_at_gamma_ev": 3.207, "failures": [], "structure_from_the_learned_potential": {"cubic_cell_side_angstrom": 10.744, "positions_angstrom": {"Al": [[5.737, 0.997, 8.332], [6.067, 8.751, 7.464], [0.061, 0.434, 2.426], [4.379, 4.778, 10.392], [7.054, 5.943, 6.665], [6.356, 4.31, 2.223], [8.96, 5.694, 2.576], [0.801, 7.27, 9.832], [9.997, 5.275, 5.28]], "N": [[0.706, 8.494, 3.25], [10.23, 9.86, 1.247], [8.442, 4.33, 1.263], [4.591, 1.214, 9.733], [9.999, 2.156, 2.278], [1.731, 7.738, 5.429], [0.175, 2.635, 5.154], [1.832, 2.896, 10.144], [2.379, 10.5, 8.12], [3.494, 9.265, 3.42], [0.483, 6.928, 7.642], [2.307, 8.018, 9.038], [1.001, 4.976, 5.931], [9.289, 7.256, 1.679], [3.096, 4.782, 1.033]], "O": [[0.513, 0.62, 10.071], [6.399, 2.682, 2.659], [7.223, 5.712, 3.053], [6.26, 8.164, 3.591], [6.319, 10.547, 0.416], [0.581, 2.179, 7.947], [5.952, 4.277, 0.429], [5.618, 2.454, 5.082], [8.012, 4.36, 9.212], [6.651, 4.296, 7.051], [0.371, 4.383, 1.255], [1.025, 7.617, 0.752], [9.516, 4.378, 3.81], [9.884, 2.861, 10.257], [4.541, 1.316, 7.06], [4.116, 3.827, 8.967], [9.832, 6.802, 4.452], [4.913, 5.415, 2.952], [8.045, 9.55, 5.061], [9.994, 0.283, 3.997], [9.625, 6.652, 9.796], [6.39, 0.234, 3.804], [6.957, 7.331, 7.647], [7.948, 8.644, 10.342], [2.459, 4.079, 3.713], [7.125, 1.971, 8.289], [5.675, 9.434, 5.923], [4.47, 8.533, 8.235], [10.576, 9.047, 9.31], [9.184, 3.227, 7.287], [4.222, 0.656, 1.811], [3.582, 1.008, 4.392], [6.586, 10.129, 8.554], [3.832, 9.652, 10.61], [9.584, 0.65, 6.576], [8.733, 0.213, 9.924], [3.202, 6.225, 7.217], [5.983, 6.218, 5.319], [4.476, 6.34, 9.663], [8.879, 5.632, 6.595], [10.371, 9.145, 5.817], [2.686, 6.615, 3.173], [1.75, 0.595, 2.603], [2.914, 2.905, 6.016], [7.243, 6.342, 0.043], [1.164, 5.424, 9.729], [8.201, 2.178, 4.501]], "Si": [[9.666, 2.633, 3.866], [0.455, 2.14, 9.632], [3.246, 9.462, 9.123], [6.019, 6.566, 3.798], [6.475, 9.52, 4.546], [0.151, 7.991, 4.727], [9.387, 10.38, 5.292], [1.645, 4.386, 0.209], [8.545, 7.282, 0.157], [7.373, 10.093, 10.044], [10.697, 8.291, 1.735], [3.221, 0.109, 3.032], [10.261, 2.131, 6.688], [3.198, 5.187, 2.684], [4.182, 1.877, 5.567], [4.716, 0.221, 0.351], [1.722, 6.416, 6.534], [7.471, 4.761, 10.686], [3.649, 7.065, 8.544], [10.145, 10.242, 10.376], [2.385, 8.133, 3.698], [7.626, 3.395, 7.89], [6.654, 1.84, 3.984], [1.709, 3.625, 5.123], [9.838, 3.343, 1.102]], "Zr": [[3.184, 2.198, 8.651], [0.982, 9.15, 7.604], [10.12, 5.428, 8.279]]}}, "structure_relaxed_by_dft": {"cubic_cell_side_angstrom": 10.725, "positions_angstrom": {"Al": [[5.728, 0.991, 8.319], [6.06, 8.736, 7.453], [0.051, 0.427, 2.406], [4.379, 4.776, 10.379], [7.029, 5.936, 6.656], [6.426, 4.303, 2.211], [8.98, 5.727, 2.642], [0.794, 7.248, 9.779], [9.964, 5.225, 5.281]], "N": [[0.716, 8.471, 3.228], [10.203, 9.843, 1.235], [8.409, 4.337, 1.273], [4.58, 1.224, 9.712], [9.966, 2.136, 2.259], [1.713, 7.699, 5.407], [0.192, 2.605, 5.145], [1.834, 2.891, 10.146], [2.353, 10.491, 8.116], [3.503, 9.262, 3.447], [0.478, 6.918, 7.651], [2.306, 8.01, 9.017], [0.983, 4.949, 5.953], [9.278, 7.246, 1.669], [3.096, 4.776, 1.037]], "O": [[0.503, 0.635, 10.074], [6.41, 2.676, 2.654], [7.236, 5.713, 3.079], [6.231, 8.15, 3.561], [6.305, 10.54, 0.419], [0.585, 2.192, 7.944], [5.948, 4.274, 0.425], [5.604, 2.458, 5.077], [8.0, 4.364, 9.177], [6.63, 4.284, 7.025], [0.364, 4.386, 1.276], [1.026, 7.613, 0.717], [9.49, 4.325, 3.815], [9.868, 2.893, 10.233], [4.539, 1.292, 7.048], [4.111, 3.833, 8.945], [9.822, 6.726, 4.378], [4.929, 5.398, 2.943], [8.012, 9.54, 5.036], [9.99, 0.286, 3.992], [9.609, 6.643, 9.767], [6.348, 0.235, 3.791], [6.952, 7.317, 7.652], [7.955, 8.646, 10.324], [2.469, 4.083, 3.729], [7.122, 1.958, 8.261], [5.654, 9.412, 5.914], [4.466, 8.527, 8.217], [10.543, 9.048, 9.266], [9.173, 3.216, 7.255], [4.212, 0.673, 1.817], [3.547, 1.027, 4.393], [6.573, 10.109, 8.542], [3.815, 9.645, 10.603], [9.6, 0.619, 6.571], [8.711, 0.238, 9.898], [3.198, 6.217, 7.204], [5.955, 6.229, 5.32], [4.476, 6.339, 9.654], [8.854, 5.626, 6.585], [10.326, 9.082, 5.778], [2.711, 6.608, 3.169], [1.739, 0.583, 2.591], [2.912, 2.906, 6.034], [7.223, 6.344, 0.026], [1.154, 5.401, 9.715], [8.189, 2.133, 4.52]], "Si": [[9.65, 2.581, 3.86], [0.456, 2.149, 9.628], [3.236, 9.456, 9.109], [6.001, 6.548, 3.788], [6.433, 9.5, 4.523], [0.145, 7.94, 4.688], [9.367, 10.342, 5.273], [1.639, 4.383, 0.226], [8.532, 7.274, 0.154], [7.359, 10.087, 10.027], [10.685, 8.278, 1.711], [3.214, 0.118, 3.033], [10.26, 2.114, 6.676], [3.216, 5.177, 2.685], [4.173, 1.876, 5.568], [4.7, 0.236, 0.353], [1.709, 6.402, 6.536], [7.459, 4.764, 10.654], [3.647, 7.063, 8.532], [10.117, 10.23, 10.346], [2.392, 8.124, 3.694], [7.612, 3.386, 7.86], [6.639, 1.831, 3.981], [1.706, 3.614, 5.126], [9.806, 3.351, 1.111]], "Zr": [[3.169, 2.212, 8.631], [0.975, 9.142, 7.568], [10.096, 5.396, 8.268]]}}, "run_times": ["melt and quench on the learned potential PET-MAD-S 1.6 (with VASP's single points, to correct its pressure), 6 runs (96 to 102 atoms): 2,945 to 8,574 s each on 4 vCPUs (Intel Xeon).", "r²SCAN+rVV10 relaxation in VASP, 6 runs (96 to 102 atoms): 221 to 475 s each on 16 vCPUs (AMD EPYC).", "r²SCAN response to a field in VASP, 4 runs (99 atoms): 1,698 to 2,123 s each on 16 vCPUs (AMD EPYC).", "r²SCAN+rVV10 force constants in VASP, 4 runs (99 atoms): 383 to 577 s each on 16 vCPUs (AMD EPYC).", "r²SCAN+rVV10 elastic constants in VASP, 6 runs (96 to 102 atoms): 734 to 3,892 s each on 16 vCPUs (AMD EPYC, Intel Xeon).", "HSE06 levels in VASP, 4 runs (99 atoms): 117 to 168 s each on 16 vCPUs (AMD EPYC, Intel Xeon).", "r²SCAN optical spectrum in VASP, 4 runs (99 atoms): 406 to 756 s each on 16 vCPUs (AMD EPYC).", "r²SCAN response to a field in VASP (again, by damped steps, as the Born charges had missed their sum rule) (99 atoms): 1,670 s on 16 vCPUs (AMD EPYC)."]}